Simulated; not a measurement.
{"film": "amorphous ZrO₂", "guest": "W", "charge": "0", "method": "Plane-wave PAW DFT in our DFT code, at Γ, in fixed periodic cells with one added atom of the guest. Many starts were proposed by a learned potential, and r²SCAN found every structure here, with a cutoff of 330 eV, coarse grids and a held total spin. Energies are single points at those structures, with a free spin and the program's search for lower electronic states, in r²SCAN, r²SCAN+rVV10 and PBEsol at 570 eV, and in HSE06 and DD-PBE0 at 510 eV. (The cutoffs are smooth, and the program's warnings quote their upper ends, 10% higher.) Another method may prefer another site, spin or path than r²SCAN's. DD-PBE0 is PBE0 with 1/ε∞ of exact exchange, here 0.22. A full shell with a wide gap was tested for a magnetic state only in r²SCAN. There is no spin–orbit coupling, and no thermal or zero-point term. A cell's highest filled and lowest empty Kohn–Sham levels are given where they lie at the guest, shifted for its images, which can put them outside the gap.", "cells": "The film is modelled by 6 periodic cells, with no surface, which were chosen from 12 for a low energy and a wide gap. First the learned potential PET-MAD-S 1.6 quenched them from the melt at a median rate of about 70 K/ps, with springs to keep hot anions from pairing. r²SCAN, in an earlier build of our DFT code, then aged each by keeping whichever of over 100 local disturbances lowered it, and r²SCAN+rVV10 relaxed it to zero stress. This record uses 3 of them.", "check_against_measurements": "This film and charge haven't been checked. In the method's main check, which it missed, singly charged ions' barriers in SiO₂ and As₂Se₃ were about a quarter too low. Six looser comparisons were from 56% too low to 31% too high, and four disputed or doubtful measurements were missed by factors of 2 to 9.", "known_errors": "Cells' barriers scatter by a median 21% of their mean. A missed chain leaves a barrier too high, and a missed site too low. Searched twice as hard from another seed, 11 barriers under 2.8 eV moved by a mean of 7% (37% at worst). Higher ones are usually too high: 11 moved by a mean of 12% (39% at worst), mostly downwards. The RPA, at r²SCAN's structures, differed from 113 full shells' barriers by a mean of 4%, and VASP's r²SCAN from 14 barriers by 1%. In cells four times as large, 9 barriers at charge +1 moved by a mean of 1.4%, and 3 other saddles weren't found again. Real films have rarer and deeper traps, and other defects, than a few small cells do.", "film_alone": {"atoms_in_a_cell": {"O": 72, "Zr": 36}, "density_g_per_cm3": 5.51, "r²SCAN_permittivity_at_Γ_as_a_median_of_three_cells": {"static": 21.48, "optical": 4.61}, "gap_at_Γ_eV": {"r²SCAN": 4.1, "r²SCAN+rVV10": 4.09, "PBEsol": 3.59, "HSE06": 5.17, "DD-PBE0": 5.66}}, "definitions": "A cell's barrier is the highest top on the lowest chain of hops found that takes the guest from its lowest site to a site at least 10 Å away, and counts from the lowest site. The search, in r²SCAN, pulled the guest from the low sites in many directions, ran elastic bands between some of them, converged the saddles that mattered, and relaxed to both sides of each. The other methods were run only at the first site and r²SCAN's one or two highest tops, so they can miss their own highest. It's that atom's own barrier, with no field and no other defect. The charge is the whole cell's, and the barrier has no correction for its images. The film's strain energy is that of its atoms as they stand, with the guest taken away, over the untouched film. Its lasting change compares the last site with the first, each emptied and relaxed. Two of the film's atoms count as bonded up to 0.33 Å over their covalent radii's sum, unless both are Si, Ge, B or P and they share two or more N, O or C neighbours. A bond is listed as broken or made only if their distance also changes by over 0.5 Å, and a metal's contacts with metals, Si or Ge aren't listed.", "this_charge's_mean_energy_over_the_stablest_at_mid-gap_eV": {"r²SCAN": 4.6, "HSE06": 5.71}, "mean_barrier_eV": {"r²SCAN": 3.85, "r²SCAN+rVV10": 3.87, "PBEsol": 3.72, "HSE06": 3.94, "DD-PBE0": 3.93}, "methods_spread_percent_of_r²SCAN's": 6, "methods_agree_on_the_cells'_order": false, "rates": {"about": "log₁₀ of the rate a second of such a move, from each method's mean barrier, with an assumed prefactor of 10¹³ a second, no field, and the film and the charge unchanged. An error of 0.2 eV is 1.5 powers of ten at 400 °C.", "100 °C": {"r²SCAN": -39.0, "r²SCAN+rVV10": -39.3, "PBEsol": -37.2, "HSE06": -40.2, "DD-PBE0": -40.1, "r²SCAN's_slowest_and_fastest_cells": [-47.9, -32.7]}, "400 °C": {"r²SCAN": -15.8, "r²SCAN+rVV10": -16.0, "PBEsol": -14.9, "HSE06": -16.5, "DD-PBE0": -16.4, "r²SCAN's_slowest_and_fastest_cells": [-20.8, -12.3]}}, "by_cell": {"cell 1": {"search": "9 paths that a learned potential proposed, 279 pulls and 26 bands met 267 sites and 48 converged saddles, in 18,122 force calls, of which the last 1,565 gained little or nothing.", "barrier_eV": {"r²SCAN": 3.64, "r²SCAN+rVV10": 3.68, "PBEsol": 3.4, "HSE06": 3.45, "DD-PBE0": 3.49}, "r²SCAN": {"lowest_site": {"film's_bonds_changed": {"broken": {"Zr–O": 5}, "made": {"Zr–O": 4}}, "neighbours_Å": "O 2.02, O 2.10, O 2.17, O 2.17, O 2.38, Zr 2.69", "guest's_Bader_charge_e": 0.98, "cell's_moment_μB": 0, "highest_filled_level": {"over_the_film's_valence_edge_eV": 2.7, "share_on_the_guest": 0.42}, "film's_strain_energy_eV": 3.54, "atoms_within_3.6_Å_of_the_guest_xyz": "O -1.33 -1.42 0.53; O 1.46 -0.20 -1.50; O -1.90 1.04 0.04; O 1.64 -1.02 0.99; O 1.44 1.81 0.54; Zr -0.57 2.10 1.58; Zr -1.08 2.20 -1.50; Zr -2.76 -0.70 -0.96; O -1.54 0.37 2.62; Zr 1.97 -2.17 -0.96; Zr 0.02 -0.71 -3.04; Zr 2.50 0.72 1.88; O 0.42 -2.47 -2.21; O 0.16 1.47 -3.02; O 0.70 -3.30 0.47; O 0.71 1.45 3.13; O -0.63 3.53 0.04"}, "highest_top": {"distance_from_the_lowest_site_Å": 5.5, "film's_bonds_changed_since_then": {"broken": {"Zr–O": 5}, "made": {"Zr–O": 6}}, "neighbours_Å": "O 2.00, O 2.06, O 2.23, O 2.58, O 2.66, O 2.88, Zr 2.88", "guest's_Bader_charge_e": 0.81, "cell's_moment_μB": 0, "highest_filled_level": {"over_the_film's_valence_edge_eV": 2.46, "share_on_the_guest": 0.45}, "lowest_empty_level": {"over_the_film's_valence_edge_eV": 3.72, "share_on_the_guest": 0.39}, "film's_strain_energy_eV": 3.79, "atoms_within_3.6_Å_of_the_guest_xyz": "O 1.57 1.03 -0.68; O -0.54 -1.84 0.74; O 0.24 0.17 2.21; O -0.96 -0.59 -2.32; O -2.61 -0.48 0.19; Zr -0.58 -2.34 -1.25; Zr -1.67 -0.69 2.10; Zr 2.47 -0.92 -1.09; O 0.31 2.58 1.24; Zr -2.26 0.82 -1.59; O -2.38 2.27 0.07; O -0.85 2.23 -2.26; O 1.29 -2.22 -2.12; Zr 2.41 2.22 0.95; Zr -0.77 3.37 -0.47; Zr 0.92 -2.96 1.64; O 2.63 -2.30 0.33; O 2.73 0.69 2.21"}, "hops": [{"top_eV": 3.51, "neighbours_at_the_top_Å": "O 1.97, O 2.06, O 2.06, O 2.38, Zr 2.56, O 2.59", "next_site_eV": 2.21, "neighbours_there_Å": "O 2.06, O 2.10, O 2.13, O 2.23, O 2.41, O 2.59", "guest_moves_Å": 4.1, "film's_largest_move_Å": 2.4, "lesser_sites_passed": 2}, {"top_eV": 2.94, "top_is": "the highest point of a pull or a band, as no saddle converged", "neighbours_at_the_top_Å": "O 2.07, O 2.11, O 2.14, O 2.21, O 2.25, O 2.43, Zr 2.66", "next_site_eV": 1.97, "neighbours_there_Å": "O 2.05, O 2.12, O 2.12, O 2.19, O 2.24, O 2.44, Zr 2.66", "guest_moves_Å": 0.3, "film's_largest_move_Å": 1.5}, {"top_eV": 3.07, "neighbours_at_the_top_Å": "O 1.97, O 1.98, O 2.03, O 2.07, Zr 2.68, O 2.69, Zr 2.70", "next_site_eV": 2.23, "neighbours_there_Å": "O 2.09, O 2.11, O 2.13, O 2.15, O 2.23, O 2.37", "guest_moves_Å": 1.4, "film's_largest_move_Å": 1.7, "lesser_sites_passed": 2}, {"top_eV": 3.64, "neighbours_at_the_top_Å": "O 2.00, O 2.06, O 2.23, O 2.58, O 2.66, O 2.88, Zr 2.88", "next_site_eV": 1.47, "neighbours_there_Å": "O 1.98, O 2.14, O 2.17, O 2.19, O 2.20, Zr 2.67", "guest_moves_Å": 3.0, "film's_largest_move_Å": 1.2, "lesser_sites_passed": 4}, {"top_eV": 3.17, "neighbours_at_the_top_Å": "O 1.89, O 2.02, O 2.04, O 2.81", "next_site_eV": 1.6, "neighbours_there_Å": "O 2.09, O 2.12, O 2.12, O 2.18, O 2.18, O 2.27, Zr 2.58, Zr 2.64", "guest_moves_Å": 2.9, "film's_largest_move_Å": 0.8, "lesser_sites_passed": 5}, {"top_eV": 3.05, "neighbours_at_the_top_Å": "O 1.96, O 2.07, O 2.07, O 2.11, O 2.71", "next_site_eV": 2.17, "neighbours_there_Å": "O 1.93, O 2.00, O 2.10, O 2.17, O 2.20, Zr 2.63, Zr 2.72", "guest_moves_Å": 1.4, "film's_largest_move_Å": 1.5}], "film's_bonds_changed_at_the_end": {"broken": {"Zr–O": 11}, "made": {"Zr–O": 11}}, "lasting_change_in_the_film_eV": -0.02}}, "cell 2": {"search": "11 paths that a learned potential proposed, 190 pulls and 14 bands met 156 sites and 36 converged saddles, in 10,761 force calls, of which the last 4,937 gained little or nothing.", "barrier_eV": {"r²SCAN": 3.38, "r²SCAN+rVV10": 3.41, "PBEsol": 3.34, "HSE06": 3.53, "DD-PBE0": 3.51}, "r²SCAN": {"lowest_site": {"film's_bonds_changed": {"broken": {"Zr–O": 3}, "made": {"Zr–O": 4}}, "neighbours_Å": "O 2.02, O 2.07, O 2.14, O 2.14, O 2.17, O 2.19", "guest's_Bader_charge_e": 1.71, "cell's_moment_μB": 2.0, "guest's_Hirshfeld_moment_μB": 1.41, "film's_strain_energy_eV": 5.51, "atoms_within_3.6_Å_of_the_guest_xyz": "O -1.35 -0.78 1.29; O -1.28 1.60 0.28; O 0.03 0.62 -2.05; O 0.90 -0.11 1.94; O 1.18 -1.67 -0.71; O 1.97 0.94 -0.10; Zr -0.30 -1.49 -2.48; O 0.26 2.98 -1.11; Zr 1.89 1.81 -1.99; Zr 3.12 -0.90 -0.49; Zr -2.53 0.98 1.94; Zr -1.50 2.23 -2.09; Zr 2.38 1.35 2.10; O 0.32 -2.86 1.90; Zr -0.17 -1.27 3.23; Zr 0.40 -3.54 -0.04; O 2.69 0.01 -2.39"}, "highest_top": {"distance_from_the_lowest_site_Å": 4.5, "film's_bonds_changed_since_then": {"broken": {"Zr–O": 6}, "made": {"Zr–O": 5}}, "neighbours_Å": "O 1.86, O 2.10, O 2.19, Zr 2.52, O 2.69", "guest's_Bader_charge_e": 0.78, "cell's_moment_μB": 2.0, "guest's_Hirshfeld_moment_μB": 1.31, "highest_filled_level": {"over_the_film's_valence_edge_eV": 3.01, "share_on_the_guest": 0.55}, "film's_strain_energy_eV": 3.72, "atoms_within_3.6_Å_of_the_guest_xyz": "O 0.55 1.77 0.15; O 0.06 -1.68 1.26; O -0.67 -1.33 -1.61; Zr 1.03 0.01 -2.30; O 2.18 -0.11 1.58; Zr -1.67 -0.88 2.20; Zr 0.26 1.99 2.21; Zr -0.79 -2.91 -0.29; O -0.81 1.07 -2.77; O -1.58 1.17 2.56; O -2.56 -1.95 0.63; Zr 2.17 -2.12 1.29; O 1.19 -3.17 -0.55; O 1.62 1.92 -2.41; O -3.28 0.27 -1.19"}, "hops": [{"top_eV": 1.69, "neighbours_at_the_top_Å": "O 1.88, O 1.91, O 2.10, O 2.54, Zr 2.95, Zr 3.02", "next_site_eV": 0.5, "neighbours_there_Å": "O 1.95, O 2.01, O 2.10, O 2.21, Zr 2.63", "guest_moves_Å": 2.1, "film's_largest_move_Å": 1.4, "lesser_sites_passed": 3}, {"top_eV": 2.38, "neighbours_at_the_top_Å": "O 1.97, O 2.01, O 2.05, O 2.33, O 2.55, Zr 2.58", "next_site_eV": 1.42, "neighbours_there_Å": "O 1.89, O 1.91, O 2.03", "guest_moves_Å": 1.6, "film's_largest_move_Å": 0.6}, {"top_eV": 3.38, "neighbours_at_the_top_Å": "O 1.86, O 2.10, O 2.19, Zr 2.52, O 2.69", "next_site_eV": 0.54, "neighbours_there_Å": "O 2.04, O 2.08, O 2.17, O 2.19, O 2.88, Zr 3.52", "guest_moves_Å": 2.6, "film's_largest_move_Å": 1.8, "lesser_sites_passed": 4}, {"top_eV": 1.16, "neighbours_at_the_top_Å": "O 1.94, O 2.08, O 2.22, O 2.36, O 2.59", "next_site_eV": 0.51, "neighbours_there_Å": "O 1.95, O 2.05, O 2.10", "guest_moves_Å": 1.1, "film's_largest_move_Å": 0.7}, {"top_eV": 3.24, "neighbours_at_the_top_Å": "O 2.06, O 2.13, O 2.13, O 2.40, Zr 2.65, Zr 2.66", "next_site_eV": 1.98, "neighbours_there_Å": "O 2.10, O 2.16, O 2.18, O 2.20, O 2.20, Zr 2.68, O 2.85", "guest_moves_Å": 3.5, "film's_largest_move_Å": 0.6, "lesser_sites_passed": 2}, {"top_eV": 3.05, "top_is": "the highest point of a pull or a band, as no saddle converged", "neighbours_at_the_top_Å": "O 2.03, O 2.08, O 2.09, O 2.10, O 2.25, O 2.43, Zr 2.64, Zr 2.65", "next_site_eV": 2.5, "neighbours_there_Å": "O 2.07, O 2.11, O 2.12, O 2.12, O 2.24, Zr 2.67", "guest_moves_Å": 1.0, "film's_largest_move_Å": 0.7, "lesser_sites_passed": 1}], "film's_bonds_changed_at_the_end": {"broken": {"Zr–O": 6}, "made": {"Zr–O": 6}}, "lasting_change_in_the_film_eV": 0.0}}, "cell 3": {"search": "13 paths that a learned potential proposed, 612 pulls and 27 bands met 366 sites and 69 converged saddles, in 29,837 force calls, of which the last 5,071 gained little or nothing.", "barrier_eV": {"r²SCAN": 4.51, "r²SCAN+rVV10": 4.51, "PBEsol": 4.42, "HSE06": 4.83, "DD-PBE0": 4.8}, "r²SCAN": {"lowest_site": {"film's_bonds_changed": {"broken": {"Zr–O": 3}, "made": {"Zr–O": 1}}, "neighbours_Å": "O 2.08, O 2.09, O 2.11, O 2.21, O 2.23, O 2.27", "guest's_Bader_charge_e": 1.22, "cell's_moment_μB": 0, "highest_filled_level": {"over_the_film's_valence_edge_eV": 2.71, "share_on_the_guest": 0.42}, "film's_strain_energy_eV": 3.52, "atoms_within_3.6_Å_of_the_guest_xyz": "O -0.92 -1.35 1.28; O -0.35 1.07 -1.77; O 1.87 0.96 0.20; O 0.85 -1.87 -0.79; O -1.12 1.54 1.15; O -2.09 -0.61 -0.65; Zr 2.53 -1.14 0.16; Zr 0.83 -0.59 -2.59; Zr -1.19 -2.56 -0.62; Zr -2.58 0.00 1.31; Zr 1.80 1.01 2.33; O -0.87 -1.65 -2.67; Zr 0.40 -2.40 2.39; O 2.96 -0.36 -1.74"}, "highest_top": {"distance_from_the_lowest_site_Å": 3.9, "film's_bonds_changed_since_then": {"broken": {"Zr–O": 11}, "made": {"Zr–O": 12}}, "neighbours_Å": "O 1.86, O 1.99, O 2.04, Zr 2.64, O 2.80", "guest's_Bader_charge_e": 0.87, "cell's_moment_μB": 0, "highest_filled_level": {"over_the_film's_valence_edge_eV": 3.14, "share_on_the_guest": 0.42}, "film's_strain_energy_eV": 7.48, "atoms_within_3.6_Å_of_the_guest_xyz": "O -1.71 -0.71 -0.09; O -0.32 0.54 1.89; O 0.70 -0.17 -1.91; Zr 2.01 -1.55 -0.75; Zr -0.85 1.25 -2.31; Zr 0.87 -1.12 2.38; O 2.78 0.36 -0.07; Zr -2.47 0.40 1.50; O -1.02 -1.92 2.28; O 1.62 -2.59 0.98; O 0.07 2.96 -1.64"}, "hops": [{"top_eV": 3.92, "neighbours_at_the_top_Å": "O 1.83, O 2.03, O 2.08, O 2.45, Zr 2.60, Zr 2.62", "next_site_eV": 1.25, "neighbours_there_Å": "O 2.07, O 2.16, O 2.17, O 2.19, O 2.22, O 2.29", "guest_moves_Å": 5.0, "film's_largest_move_Å": 1.3, "lesser_sites_passed": 8}, {"top_eV": 3.39, "neighbours_at_the_top_Å": "O 2.06, O 2.13, O 2.15, O 2.19, O 2.27, O 2.48, Zr 2.64, Zr 2.67", "next_site_eV": 1.44, "neighbours_there_Å": "O 2.03, O 2.08, O 2.15, O 2.22, O 2.27, Zr 2.80", "guest_moves_Å": 4.0, "film's_largest_move_Å": 2.5, "lesser_sites_passed": 4}, {"top_eV": 4.51, "neighbours_at_the_top_Å": "O 1.86, O 1.99, O 2.04, Zr 2.64, O 2.80", "next_site_eV": 1.69, "neighbours_there_Å": "O 2.07, O 2.12, O 2.14, O 2.23, O 2.34, O 2.39, Zr 2.79", "guest_moves_Å": 4.1, "film's_largest_move_Å": 2.9, "lesser_sites_passed": 2}, {"top_eV": 3.71, "neighbours_at_the_top_Å": "O 1.87, O 2.03, O 2.17, O 2.27, Zr 3.15", "next_site_eV": 1.22, "neighbours_there_Å": "O 2.01, O 2.05, O 2.17, O 2.22, O 2.22, Zr 2.65", "guest_moves_Å": 4.5, "film's_largest_move_Å": 2.2, "lesser_sites_passed": 5}, {"top_eV": 2.34, "top_is": "the highest point of a pull or a band, as no saddle converged", "neighbours_at_the_top_Å": "O 2.08, O 2.16, O 2.17, O 2.41, O 2.51, Zr 2.63, Zr 2.81", "next_site_eV": 0.13, "neighbours_there_Å": "O 2.08, O 2.11, O 2.16, O 2.19, O 2.26", "guest_moves_Å": 0.3, "film's_largest_move_Å": 1.5}, {"top_eV": 2.92, "top_is": "the highest point of a pull or a band, as no saddle converged", "neighbours_at_the_top_Å": "O 2.05, O 2.09, O 2.21, O 2.56, O 2.71, O 2.74, Zr 2.81", "next_site_eV": 1.65, "neighbours_there_Å": "O 2.04, O 2.15, O 2.15, O 2.16, O 2.23, Zr 2.65, O 2.76", "guest_moves_Å": 4.2, "film's_largest_move_Å": 1.1, "lesser_sites_passed": 3}], "film's_bonds_changed_at_the_end": {"broken": {"Zr–O": 6}, "made": {"Zr–O": 9}}, "lasting_change_in_the_film_eV": -0.12}}}, "doubts": ["Some of these results are doubtful; see the notes after them."], "notes_on_the_results": {"doubts": ["In cell 1 the guest leaves the film damaged, so a lower way probably exists, which may be a collective one.", "The search in cell 1 was still finding lower chains or sites near its end.", "At the lowest site in cell 2, in r²SCAN, r²SCAN+rVV10, PBEsol, HSE06 and DD-PBE0, an electron lies in the film, away from the guest.", "In cell 2 the guest leaves the film damaged, so a lower way probably exists, which may be a collective one.", "In cell 3 the guest leaves the film damaged, so a lower way probably exists, which may be a collective one."]}, "run_times": ["further relaxations at one charge, in r²SCAN at the searches' cutoff, in our DFT code, 3 runs (109 atoms): 78 to 170 s each on one H100.", "a stretch of the search for hops, in r²SCAN at the searches' cutoff, in our DFT code, 9 runs (109 atoms): 401 to 1,326 s each on one H100.", "searches for saddles and their ends with a learned potential, and not DFT, 6 runs (109 atoms): 704 to 863 s each on one shared H100.", "saddles from proposed paths, in r²SCAN at the searches' cutoff, in our DFT code, 3 runs (109 atoms): 236 to 603 s each on one H100.", "bands that could complete a lower chain, in r²SCAN at the searches' cutoff, in our DFT code, 3 runs (109 atoms): 71 to 102 s each on one H100.", "single points in r²SCAN, with the search for lower states, in our DFT code, 12 runs (108 to 109 atoms): 122 to 2,837 s each on 8 vCPUs (AMD EPYC 9755).", "single points in r²SCAN, then r²SCAN+rVV10, then PBEsol, with the search for lower states, in our DFT code, 8 runs (109 atoms): 314 to 919 s each on 8 vCPUs (AMD EPYC 9755).", "single points in HSE06, then DD-PBE0, with the search for lower states, in our DFT code, 8 runs (109 atoms): 30 to 67 s each on one H100.", "relaxations of the film with the guest taken out, in r²SCAN at the searches' cutoff, in our DFT code, 3 runs (108 atoms): 224 to 367 s each on 4 vCPUs (AMD EPYC 9755)."]}